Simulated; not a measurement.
{"formula": "Cs2HgSe2", "space_group": "Pbam", "property": "the gap and the moments in a hybrid functional", "method": {"name": "a hybrid functional, starting from the crystal as relaxed in r²SCAN+rVV10", "program": "dft", "settings": {"hybrid": "PBE0"}, "run_in": "PBE0", "as_run": ["The DFT code calculated the crystal as relaxed in r²SCAN+rVV10, with no atom moved, in PBE0, which has 25% exact exchange at every range, with the rest of exchange and correlation from PBE."], "in_general": "Bands and any moments are made self-consistent in the hybrid from the ground state's magnetic order, with atoms held and without spin–orbit coupling. The less a crystal screens, the more exact exchange it needs. In our tests against 125 nonmagnetic solids' measured gaps, HSE06 was mostly nearer where PBE0 gave under 5 eV, which averaged 0.5 too wide. PBE0 was nearer above. Beyond 6.5 eV both fell short. The DFT code gives the levels and the moments, and our own scripts find the band edges among them."}, "notes": ["The DFT code calculated the crystal as relaxed in r²SCAN+rVV10, with no atom moved, in PBE0, which has 25% exact exchange at every range, with the rest of exchange and correlation from PBE."], "structure": {"cell": {"a": 8.221, "b": 10.265, "c": 4.734}, "sites": [["Cs", "4g", 0.1057, 0.3314, 0], ["Hg", "2b", 0, 0, 0.5], ["Se", "4h", 0.2282, 0.5933, 0.5]], "relaxed_in": "r²SCAN+rVV10", "starting_structure": "a measured one from the Crystallography Open Database"}, "values": {"band_gap_by_PBE0_in_eV": 3.54}, "notes_on_the_results": {"notes": ["Band gap (PBE0): 3.54 eV, indirect, from a point near k = (0.33, 0, 0) to Γ. At their nearest, the two edges' k-points lie 0.25 Å⁻¹ apart. The least direct gap is 3.57 eV, at Γ. r²SCAN+rVV10's own gap is 2.26 eV, and its least direct gap is 2.29 eV. Here k is in the reciprocal axes of the conventional cell."]}, "run_times": {"this_calculation": ["PBE0 single point with band energies (10 atoms, 45 k-points, bands at 10 k-points): 80 s on 16 vCPUs (Intel Xeon)."]}}